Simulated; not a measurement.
{"formula": "MgPdPt", "space_group": "P6_3/mmc", "property": "Bader charges", "method": {"name": "r²SCAN, with Bader's analysis of the density", "program": "our DFT code", "known_error": "In our tests on over 100 crystals, our DFT code's and VASP's mean charges of an element differed by 0.01 e in the median, and by about 0.3 e at most, in perchlorates, where our DFT code's match a calculation with all the electrons."}, "notes": ["A Bader charge is not an oxidation state: in a salt it's usually smaller, and in an alloy it also counts how the atoms share the space.", "Our own script averages the atoms' charges, and gives any maximum of the density on a bond between two like atoms of a non-metal or metalloid to those atoms.", "Electrons between the atoms, as in an electride, count as an atom's unless the density has a maximum there.", "The values leave out spin–orbit coupling."], "values": {"mean_charges_e": {"Mg": 1.62, "Pd": -0.71, "Pt": -0.91}, "mean_basin_volumes_Å3": {"Mg": 5.2, "Pd": 19.5, "Pt": 21.4}}, "structure": {"cell": {"a": 4.436, "c": 5.405}, "sites": [["Mg", "2c", "1/3", "2/3", 0.25], ["Pd", "2d", "1/3", "2/3", 0.75], ["Pt", "2a", 0, 0, 0]], "relaxed_in": "r²SCAN", "starting_structure": "a calculated one from the Alexandria database"}, "ground_state": {"method": "r²SCAN", "program": "our DFT code", "energy_above_hull_meV_per_atom": 57, "magnetic_order": "none"}, "run_times": {"this_property": ["Our DFT code, r²SCAN single point with Bader charges (6 atoms, 1,089 k-points): 22 s on 4 vCPUs (Intel Xeon)."]}}